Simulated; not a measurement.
{"series": "S in place of the N on the dangling bonds in a stack of Al₂O₃ on Al₀.₂₅Ga₀.₇₅N(0001)", "what_changes": "the site", "about": "These values are gathered from the members' own records, and the series may have further members that aren't given here. A pair of members is compared in the methods that have both. The methods disagree on it if two put it in opposite orders, each by more than any stated margin, and it's otherwise too close to tell if one is within that margin. Signs are counted likewise. A percentage is null where the mean size is within the margin. Agreement between methods doesn't show that they're right.", "quantities": [{"quantity": "the energy that passivation takes up, in eV, with atoms exchanged with their elements and the Fermi level at mid-gap in Al₀.₂₅Ga₀.₇₅N", "methods_and_checks": ["Plane-wave PAW DFT, with waves that fade out about a cutoff of 510 eV and end at 561, the one k-point (¼, ¼, ¼) and 0.01 eV of Gaussian smearing. The meta-GGA r²SCAN and the screened hybrid HSE06 each relaxed all the atoms, at a fixed lattice. The learned potential PET-MAD proposed the forms. Each defect is in its lowest held charge, and a group such as OH is whole unless a note says otherwise. A layer's band edges are calculated apart, in the same functional on a k-mesh, and lined up by the potential at its inner atoms. They are the bulk material's, and lack a thin layer's confinement, though a monolayer's are those of the lone sheet. A crystal's have r²SCAN's shift from spin–orbit coupling, which nothing else has, and a glass's lie in the tails of its bands. Against 10 measured activation energies of H₂'s reaction with dangling bonds and of the H's loss, with zero-point terms, HSE06 was 0.35 eV off on average (16% of their size). That missed our marks, but beat predicting no change between like cases. The others' mean misses were: HISS 0.36 eV (17%), r²SCAN 0.39 eV (18%). At the Si and Ge of a channel, its barriers counted from H₂ in the gas were on average 0.33 eV too low (21%), and its energies to free an H atom 0.48 eV too high (18%). Some of the measured barriers count from H₂ dissolved in the oxide, which could move that first error by 0.1 eV (6%) either way. Those are all in Si, SiGe, SiC or SiO₂, and no other material's, passivant's or step's energy was checked. r²SCAN's anharmonic X–H stretches were on average 2.6% from 12 measured ones, some of them on free surfaces. That failed our check, as it did no better between like cases than predicting no change. Against 10 measured levels of dangling bonds at Si and SiC under SiO₂, HSE06 was 0.58 eV off on average (28% of the gap). That failed our check, as it did no better between like cases than predicting no change. On Si its +1/0 levels were on average 0.31 eV too low (28%), and its 0/−1 levels 0.13 eV too high (12%). On SiC those of a C adatom over a second-layer C, which may not be the measured centre, were 2.01 eV too high (62%). On the hollow site, which was tried afterwards, its +1/0 level was 0.43 eV too low (13%), and its 0/−1 level 0.92 eV too high (28%). Against 46 measured levels of main-group defects in bulk crystals, placed in the middle of such stacks' channels, HSE06 gave a value for 43, and was 0.13 eV off on average (7% of the gap). That missed our marks, but beat predicting no change between like cases. Against 24 measured levels of transition metals placed likewise, HSE06 was 0.18 eV off on average (13% of the gap). That passed our check. Against 9 measured levels in insulators, which are less surely assigned, HSE06 gave a value for 7, and was 0.54 eV off on average (8% of the insulator's calculated gap), mostly too low. That missed our marks, but beat predicting no change between like cases. Against 36 measured valence offsets at insulators, HSE06 was 0.73 eV off on average (36% of their size), mostly too low. That missed our marks, but beat predicting no change between like cases. HSE06's isotropic hyperfine couplings were a median of 22% from 9 measured ones. That missed our marks, but beat predicting no change between like cases. For Al₂O₃ on Al₀.₂₅Ga₀.₇₅N(0001), the HSE06 barrier for holes from Al₀.₂₅Ga₀.₇₅N into amorphous Al₂O₃, at its (0001) face, is 0.77 eV (77%) under the median of 2 laboratories' measurements. For Al₂O₃ on Al₀.₂₅Ga₀.₇₅N(0001), the HSE06 barrier for electrons from Al₀.₂₅Ga₀.₇₅N into amorphous Al₂O₃, at its (0001) face, is 0.64 eV (30%) under one laboratory's measurement. On Al₂O₃ on Al₀.₂₅Ga₀.₇₅N(0001): The disorder of so small a cell leaves a built-in field of about 0.6 V/nm in the film, in HSE06, which shifts its levels with depth. The Al₂O₃ has partly ordered, following the crystal, with its O in five planes, so it is no true glass, though its band edges are taken as the glass's."], "members": [{"member": "a dangling bond on N, backed by three Al, at H168, 1.3 Å into the Al₀.₂₅Ga₀.₇₅N from interface 2, the N face, (000-1), of Al₀.₂₅Ga₀.₇₅N under Al₂O₃", "note": "At mid-gap HSE06 has the charge −1 when bare, and 0 with the passivant. ", "HSE06": -1.2, "HISS": -1.28, "r²SCAN": -0.86}, {"member": "a dangling bond on N, backed by three Ga, at H166, 1.2 Å into the Al₀.₂₅Ga₀.₇₅N from interface 2, the N face, (000-1), of Al₀.₂₅Ga₀.₇₅N under Al₂O₃", "note": "At mid-gap HSE06 has the charge −1 when bare, and 0 with the passivant.", "HSE06": -1.94, "HISS": -2.02, "r²SCAN": -1.65}, {"member": "a dangling bond on N, backed by two Ga and one Al, at H167, 1.3 Å into the Al₀.₂₅Ga₀.₇₅N from interface 2, the N face, (000-1), of Al₀.₂₅Ga₀.₇₅N under Al₂O₃", "note": "At mid-gap HSE06 has the charge −1 when bare, and 0 with the passivant.", "HSE06": -1.58, "HISS": -1.66, "r²SCAN": -1.28}], "agreement": {"margin": 0.05, "all methods": {"on_each_member's_sign": {"agree": 3, "disagree": 0}, "on_each_pair's_order": {"agree": 3, "disagree": 0}}, "HISS against HSE06": {"on_each_member's_sign": {"agree": 3, "disagree": 0}, "on_each_pair's_order": {"agree": 3, "disagree": 0}, "mean_difference": -0.08, "mean_absolute_difference_as_percent_of_the_mean_size": 5.1, "mean_absolute_difference_in_changes_between_members_as_percent_of_their_mean_size": 0.0}, "r²SCAN against HSE06": {"on_each_member's_sign": {"agree": 3, "disagree": 0}, "on_each_pair's_order": {"agree": 3, "disagree": 0}, "mean_difference": 0.31, "mean_absolute_difference_as_percent_of_the_mean_size": 19.7, "mean_absolute_difference_in_changes_between_members_as_percent_of_their_mean_size": 6.8}}}]}